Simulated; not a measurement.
{"formula": "Ti(SeO3)2", "space_group": "P2_1/c", "property": "point defect", "of": {"defect": "Ta on Ti's site"}, "method": {"name": "r²SCAN supercell at one k-point, searched from several starting structures in PBEsol, corrected for its size, and set against HSE06's band edges", "program": "VASP 6.6.1, with our DFT code for the band edges and the permittivity, and pydefect 0.10.1 for the correction", "known_error": "Twenty donors' levels were 0.15 eV from measured ones on average, but the seven deeper than 0.1 eV were 0.4 off and the worst 1.4; formation energies were 0.5 eV off for Schottky and Frenkel pairs, nearly all in halides, and a like calculation of neutral oxygen vacancies was 0.8 eV off."}, "notes": ["Charges from +1 to −1 were calculated, in a supercell of 54 atoms whose images lie 9.6 Å apart. There, at one mean-value k-point, away from Γ, VASP relaxed eight defect structures with PBEsol, and then, with r²SCAN, the best at each charge that the defect held. A relaxation stops, often at its first step in the second functional, once it is predicted to gain under 4 meV more in the first or 8 meV in the second, and that gain is counted. One that runs out of steps may have up to 50 meV left. The size correction (after Kumagai and Oba) uses a static permittivity of 20 to 33 by axis.", "Where Ta has a partly filled d or f shell, its levels are less sure, since r²SCAN misplaces such a shell.", "Only the nearest neighbours are listed, so longer bonds may be left out. In such a compound of Ti, HSE06's gap may be too wide as well as too narrow, and the levels' depths err with it. The edges' error also passes into the formation energies of charged states, and of those with a shallow or localised carrier.", "The remaining notes are on the crystal's structure and ground state.", "The gap in r²SCAN is typically 20 to 30% too narrow, by our tests."], "caution": "Some of these results are doubtful; see the notes after them.", "structure": {"cell": {"a": 4.772, "b": 8.333, "c": 6.846, "beta": 110.92}, "sites": [["Ti", "2a", 0, 0, 0], ["Se", "4e", 0.3655, 0.1419, 0.6786], ["O", "4e", 0.1003, 0.053, 0.7526], ["O", "4e", 0.26, 0.1615, 0.1715], ["O", "4e", 0.3342, 0.6538, 0.5931]], "relaxed_in": "r²SCAN", "starting_structure": "a measured one from the Crystallography Open Database"}, "values": {"host_band_gap_eV": 4.03, "stable_charges": [1], "further_charges_may_be_stable": true, "transition_levels": [], "formation_energy_with_fermi_level_at_valence_band_top_eV": {"+1": -2.31}, "formation_energy_with_fermi_level_in_mid_gap_eV": -0.3, "growth_for_these_energies": {"favours_the_defect": "most", "chemical_potentials_from_elements_at_0_K_eV": {"Ta": -8.28, "Ti": -8.11}, "in_equilibrium_with": ["O₂ gas at 1000 K and 1 bar", "elemental Se", "solid Ta₂O₃(SeO₃)₂ (structure by analogy)"]}}, "ground_state": {"method": "r²SCAN", "program": "our DFT code", "energy_above_hull_meV_per_atom": 0, "magnetic_order": "none"}, "notes_on_the_results": {"notes": ["Aligned by the mean electrostatic potential, HSE06's valence-band top lies 0.60 eV below r²SCAN's, and its conduction-band bottom 0.51 eV above r²SCAN's, whose gap is 2.92 eV with the supercell's settings. Unless it is said below, a deep level stays put while those edges move, so its depth changes by that edge's shift.", "It isn't known whether the defect can turn negative.", "At a charge of +1, it has 6 O at 1.94 to 1.99 Å, where Ti had 6 O at 1.92 to 1.97 Å. At a charge of 0 the defect has the localised electron. 85% of its orbital is on one Ti. The Ti's 6 bonds to O, of 1.92 to 1.99 Å, lengthen by between 0.05 and 0.07 Å.", "The following capture's numbers are only for information, and aren't settled, since the energy of one of its two charges isn't. At a charge of 0 the defect can capture a hole from the valence-band top, which frees 3.45 eV. The atoms then move, by 1.8 amu^½ Å in mass-weighted distance, and give 0.72 eV to phonons, so the emission peaks at 2.72 eV. Of that relaxation, 0.35 eV is the correction for the cell's size, mostly for the ions' polarisation beyond it. The motion and its forces are only those within the cell. By the forces that set off that motion, the phonons' mean energy is 89 meV, and so the Huang–Rhys factor is 8.1. That makes the band 0.60 eV wide at half its height in the cold, and 0.62 eV at 300 K. The two states' parabolas cross 2.6 eV up, which is the classical barrier to capture without light. Any error in HSE06's gap passes into these energies.", "An electron traps itself beside it by 0.58 eV, and in the perfect crystal by 0.46 eV, so the defect hardly binds it, and the energy and levels at a charge of 0 aren't counted.", "These numbers aren't settled, and are only for information. With the Fermi level at the valence-band top, the formation energy came out at 1.13 eV at a charge of 0. A localised carrier's energy is from an orbital of the distorted cell without it, and moves with its band edge from r²SCAN to HSE06. Counted from the valence-band top, the runs put the level (+1/0) at 3.45 eV.", "O₂ is taken as no richer than at 1000 K and 1 bar, and all else is at 0 K. With the Fermi level less than 2.31 eV above the valence-band top its energy is below zero, so it would form until it had pushed the Fermi level back."]}, "run_times": {"this_property": ["Our DFT code, r²SCAN single point (18 atoms, 40 k-points): 12 s on 4 vCPUs (AMD EPYC).", "Our DFT code, HSE06 single point with band energies (18 atoms, 40 k-points, bands at 5 k-points): 81 s on 16 vCPUs (AMD EPYC).", "Our DFT code, r²SCAN single point with band energies (18 atoms, 90 k-points, bands at 4 k-points): 23 s on 4 vCPUs (Intel Xeon).", "Our DFT code, r²SCAN DFPT Γ-point phonons, permittivity and Born charges with their ground state (18 atoms, 60 k-points, further k-points of its own for the field's response): 32 s on 16 vCPUs (AMD EPYC).", "pydefect, finite-size charge corrections, 15 runs: 2 s each on 4 vCPUs (Intel Xeon), summing to 30 s.", "Its runs, timed or not, include those on the perfect crystal, and any on an element, but not those behind its hull of competing phases."]}}